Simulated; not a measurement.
{"property": "core-level binding energies and their shifts (XPS)", "surface": "amorphous HfO₂ with 6.7 OH per nm²", "species": "SiH3Cl (chlorosilane), adsorbed whole. 1 of its H is bonded to 1 Hf of the surface; its Si is bonded to 1 O of the surface. It accepts 2 hydrogen bonds.", "structure_from": "r²SCAN+rVV10 in our DFT code relaxed it, after a search with a learned potential. It's the lowest structure found in which the adsorbate stays whole, but the search also met a lower product of a reaction. In that functional it lies at -0.66 eV from the clean slab and the free adsorbate.", "series": ["Core levels after adsorption of the chlorosilanes on amorphous HfO₂ with 6.7 OH per nm², changing the number of Cl", "Core levels after adsorption of SiH3Cl on hydroxylated amorphous oxides, changing the oxide"], "slab": "The slab was cut from a glass that the learned potential PET-MAD-S 1.6 quenched from the melt, and that r²SCAN+rVV10 relaxed to zero stress. Its lower part is held, and carries three split water molecules. That potential placed the water, and annealed the slab, and r²SCAN+rVV10 then chose among several forms. Here its cell has 63 O, 28 Hf, 17 H, Si and Cl in all, on 1.19 nm², which makes 0.84 of the added species per nm². This is one patch of 1.2 nm² of one glass, whose sites differ from each other and from other patches'.", "definition": "A binding energy is the energy that takes one electron out of that atom's core shell, with the other electrons relaxed and the nuclei held, as in the main line of an X-ray photoelectron spectrum (XPS). It counts from the clean face's vacuum level, with the substrate's own lines held where they are on the clean face, as spectra are aligned in practice. A measured spectrum counts from the sample's Fermi level, and so lies several eV lower, so it's the distances between the lines here, the substrate's included, that compare with one. A shift is this line less the other, so that a positive one is a higher binding energy. Its initial-state part is the change in the depth of the shell's Kohn–Sham level without a hole, and its final-state part is the rest, which is negative where the hole is better screened. Satellites, multiplets and vibrations are left out.", "method": "Plane-wave PAW DFT in VASP 6.6.1, in r²SCAN, HSE06 and PBEsol, all on that one structure, with a cutoff of 450 eV, real-space projectors, Gaussian smearing of 0.05 eV, the Γ point, and the Coulomb kernel cut off across the vacuum. The PAW files are O, Hf_sv_GW, H, Si_GW and Cl_GW. Each energy is the difference of two self-consistent total energies, with and without the hole (ΔSCF). The hole is spherical and has no spin, and the rest of the core is frozen. The runs have no spin. The electron leaves the slab. Our own classical correction turns the thin slab, with a hole in every cell, into a thick solid with one hole. It treats the hole as a charge in a layered dielectric (after Komsa and Pasquarello, Phys. Rev. Lett. 110, 095505, 2013), whose permittivity is the slab's own answer to a field in r²SCAN. With a hole the bands' fillings are held, with few or no empty bands, so VASP's warnings of too few bands and of their order are expected. The energy is minimised until a step gains under 3 meV, or for at most 16 steps (twice, if those still gain over 30), in PBEsol from the ground state's orbitals, and then in each other functional from the last one's. That aims at the state which grows out of the ground state, though where the hole pulls an empty level down, electrons can drift into it. Charges are Bader's, from critic2, and count the hole's own. They're only a rough guide to a shift, since a hole makes its atom's basin swell, and the border between two atoms of one element moves easily. So a species' gain of Bader electrons overstates what the hole draws from the slab, most of all where its atom is bonded to the surface. A bond here is a distance within about 0.4 Å of the sum of two covalent radii.", "scale": "The calculation gives only differences, so each functional is made to match one measured line of each element, which no shift depends on: Si 2p3/2 at 107.1 eV in SiH4 gas (our estimate from the 107.3 eV that Ozaki et al., 2016 give for Si 2p, which we take for the doublet's centre); Cl 2p3/2 at 207.39 eV in HCl gas (as given by Beach, 1985); O 1s at 539.9 eV in H2O gas (as given by Ozaki et al., 2016); Hf 4f7/2 at 14.2 eV from the Fermi level in hafnium (as given by the X-Ray Data Booklet), with HSE06 made to match r²SCAN on HfCl4 gas instead. ", "known_errors": "Our lab check was on OH, water and small molecules on oxides, half of them on TiO₂. r²SCAN missed 14 measured shifts between two lines of one element in one sample by 0.30 eV on average, or 11% of their mean size (HSE06 by 0.31 eV and PBEsol by 0.29 eV), and by 1.1 at most, and had the right sign in 14 of the 14 of 0.2 eV or more. It missed 4 distances between lines of unlike elements by 0.34 eV on average, or 0.16% (HSE06 by 0.26 eV and PBEsol by 0.53 eV), and by 0.5 at most. That met our own marks. It had no case like this one, with such a species on this sort of substrate, so these values' errors may be larger. A transition metal's own line in a compound is less sure: r²SCAN missed 6 measured shifts of Ti, Cr, Fe and Co between gases by 0.45 eV on average, or 18% (HSE06 by 0.30 eV). The scale of Hf is set in a metallic crystal, and carries over to other materials less well. On such scales r²SCAN's binding energies of gases were off from measurements by -0.1 to +0.1 eV for Sn, -1.2 to -0.3 eV for Ti, -1.1 to -0.3 eV for Cr, +0.3 to +0.4 eV for Fe and +0.2 to +0.9 eV for Co (at most 0.3%), and no other element was tested. A distance between such a line and another element's has that error too, and shifts between like compounds should be surer. On the molecules by which we chose the PAW files, r²SCAN's shifts differed on average from those of all-electron PySCF, whose whole core relaxes, by 0.18 eV for Si (7%; 6 molecules; 0.11 eV in the final-state part alone), 0.09 eV for Cl (3%; 7 molecules; 0.03 eV in the final-state part alone), 0.03 eV for O (2%; 8 molecules; 0.05 eV in the final-state part alone) and 0.04 eV for Hf (2%; 3 molecules; 0.25 eV in the final-state part alone). In tests on a few insulators and semiconductors, a line moved by 0.03 eV on average and 0.16 at most with the holes twice as far apart, at the same coverage (21 holes, in PBEsol); by 0.03 eV on average and 0.10 at most with a thicker slab (9 holes, in PBEsol); by 0.01 eV on average and 0.08 at most with a finer k-mesh (15 holes, in PBEsol); by 0.03 eV on average and 0.13 at most with a cutoff of 600 eV and exact projectors (9 holes, in r²SCAN). Between our thin slabs of one compound, the distance of the substrate's own lines from each other varies by up to about 0.4 eV (0.7 in SrTiO₃). No shift of a surface species from a free molecule was checked against measurements, and such a one also has the error of the face's vacuum level. The lines are for this coverage, and include the field of the species in the other cells. In three PBEsol tests outside metals, a quarter of the coverage moved a line by 0.14 to 0.37 eV, or 14 to 27% of the species' change to the vacuum level. A line also depends on its structure: bonds 0.02 Å shorter moved one molecule's Hf 4f by 0.22 eV.", "substrate": {"about": "Its own lines are of a hole on one atom near the clean slab's middle, which is only 6 Å under its outermost atoms, moved by their initial-state shifts to the mean of that element's atoms there.", "binding_energy_eV": {"Hf 4f7/2": {"r²SCAN": 20.53, "HSE06": 20.5, "PBEsol": 20.19}, "O 1s": {"r²SCAN": 534.35, "HSE06": 534.35, "PBEsol": 534.51}}, "standard_deviation_of_those_atoms'_levels_in_r²SCAN_eV": {"Hf": 0.2, "O": 0.3}, "electronic_permittivity_in_the_slab's_middle_in_r²SCAN": 4.4, "change_of_the_vacuum_level_from_the_clean_face's_in_r²SCAN_eV": 0.94}, "lines": [{"line": "Si 2p3/2", "atom": "Si1", "which_is": "Si in SiH3Cl, bonded to 3 H and Cl, and to O of the surface", "atoms_like_it_with_itself": 1, "bond_lengths_ang": {"H": [1.46, 1.49, 1.5], "Cl": [2.28], "surface O": [1.87]}, "height_over_the_clean_face's_outermost_heavy_atom_ang": -1.6, "binding_energy_eV": {"r²SCAN": 105.7, "HSE06": 105.79, "PBEsol": 105.55}, "shifts": [{"from": "free SiH3Cl's Si bonded to 3 H and Cl", "eV": {"r²SCAN": -2.35, "HSE06": -2.28, "PBEsol": -2.44}, "initial-state_part_in_r²SCAN_eV": -0.56, "final-state_part_in_r²SCAN_eV": -1.79}], "in_r²SCAN": {"bader_charge_without_and_with_the_hole_e": [2.77, 1.99], "species'_gain_of_bader_electrons_with_the_hole": 0.35, "correction_for_the_hole's_images_already_included_eV": 2.61}}, {"line": "Cl 2p3/2", "atom": "Cl2", "which_is": "Cl in SiH3Cl, bonded to Si", "atoms_like_it_with_itself": 1, "bond_lengths_ang": {"Si": [2.28]}, "hydrogen_bonds": ["accepted from O, 2.33 Å from the H", "accepted from O, 2.50 Å from the H"], "height_over_the_clean_face's_outermost_heavy_atom_ang": 0.6, "binding_energy_eV": {"r²SCAN": 202.75, "HSE06": 202.72, "PBEsol": 202.79}, "shifts": [{"from": "free SiH3Cl's Cl bonded to Si", "eV": {"r²SCAN": -3.51, "HSE06": -3.51, "PBEsol": -3.49}, "initial-state_part_in_r²SCAN_eV": -1.83, "final-state_part_in_r²SCAN_eV": -1.68}], "in_r²SCAN": {"bader_charge_without_and_with_the_hole_e": [-0.77, 0.01], "species'_gain_of_bader_electrons_with_the_hole": 0.19, "correction_for_the_hole's_images_already_included_eV": 2.87}}, {"line": "O 1s", "atom": "O3", "which_is": "surface O bonded to 3 Hf, and to Si of the species", "atoms_like_it_with_itself": 1, "bond_lengths_ang": {"Hf": [2.09, 2.25, 2.46], "species Si": [1.87]}, "height_over_the_clean_face's_outermost_heavy_atom_ang": -3.5, "binding_energy_eV": {"r²SCAN": 535.29, "HSE06": 535.28, "PBEsol": 535.35}, "shifts": [{"from": "the substrate's own line", "eV": {"r²SCAN": 0.94, "HSE06": 0.93, "PBEsol": 0.84}, "initial-state_part_in_r²SCAN_eV": 0.79, "final-state_part_in_r²SCAN_eV": 0.15}], "in_r²SCAN": {"bader_charge_without_and_with_the_hole_e": [-1.47, -0.89], "correction_for_the_hole's_images_already_included_eV": 2.43}}, {"line": "Hf 4f7/2", "atom": "Hf4", "which_is": "surface Hf bonded to 6 O and H", "atoms_like_it_with_itself": 1, "bond_lengths_ang": {"O": [1.99, 2.06, 2.07, 2.11, 2.15, 2.46], "H": [2.14]}, "height_over_the_clean_face's_outermost_heavy_atom_ang": -3.0, "binding_energy_eV": {"r²SCAN": 20.79, "HSE06": 20.79, "PBEsol": 20.41}, "shifts": [{"from": "the substrate's own line", "eV": {"r²SCAN": 0.26, "HSE06": 0.29, "PBEsol": 0.22}, "initial-state_part_in_r²SCAN_eV": 0.14, "final-state_part_in_r²SCAN_eV": 0.12}], "in_r²SCAN": {"bader_charge_without_and_with_the_hole_e": [2.6, 2.74], "correction_for_the_hole's_images_already_included_eV": 2.45}}], "agreement_of_the_functionals": {"shifts_whose_sign_they_agree_on": 4, "shifts_whose_sign_they_disagree_on": 0, "their_mean_span": "0.09 eV, or 5% of the shifts' mean size"}, "clean_face's_top_atoms'_binding_energies_in_r²SCAN_eV": ["O bonded to H and 2 Hf, 2.6 Å deep: 535.39", "O bonded to H and 2 Hf, 1.3 Å deep: 536.52", "Hf bonded to 6 O, 3.3 Å deep: 20.79", "O bonded to H and Hf, 1.5 Å deep: 535.20", "Hf bonded to 7 O, 3.3 Å deep: 20.74", "O bonded to 3 Hf, 3.4 Å deep: 534.43", "O bonded to 4 Hf, 3.5 Å deep: 533.94", "O bonded to 4 Hf, 3.2 Å deep: 534.44"], "structure": {"about": "In Å, with z along the outward normal. The atoms with lines are numbered, and the rest of the species and the slab's nearest atoms follow.", "cell_ang": [[11.045, 0.0, 0.0], [-0.301, 10.819, 0.0], [0.0, 0.0, 24.0]], "atoms": ["Si1 0.00 0.00 0.00", "Cl2 -0.49 -0.33 2.20", "O3 0.03 0.39 -1.82", "Hf4 -0.90 2.63 -1.39", "H -0.68 -1.26 -0.26", "H -0.40 1.42 0.30", "H 1.48 -0.08 0.13", "O -1.81 3.66 0.05", "O -1.48 2.68 -3.36", "O 1.17 2.66 -1.28", "Hf 1.99 0.98 -2.24", "O -2.43 1.20 -1.08", "O -0.34 4.61 -2.00", "Hf -0.81 -1.09 -3.30", "O -1.80 -2.36 -1.92", "H -2.44 -1.20 1.27", "H -2.54 1.10 2.04", "H -2.51 0.78 -2.01", "H -2.32 3.14 0.69", "O 3.57 0.87 -1.07", "O -3.16 -1.28 0.62", "O 0.58 -2.44 -2.57", "O -2.46 0.11 -3.27", "O -0.55 0.30 -4.89", "O 2.70 -1.03 -2.63", "H 4.53 -0.19 0.83", "O 2.00 0.85 -4.23", "Hf -0.39 -4.05 -1.72", "O -1.77 -4.22 -0.17", "O -3.29 1.48 1.57", "Hf -3.39 -2.81 -0.83"]}, "run_times": ["the ground state of a slab in VASP, in PBEsol and then r²SCAN and then HSE06, with its answer to a field (110 atoms): 2,080 s on 16 vCPUs (Intel Xeon).", "a core hole of a slab in VASP, in PBEsol and then r²SCAN and then HSE06, 4 runs (110 atoms): 1,026 to 1,763 s each on 16 vCPUs (AMD EPYC, Intel Xeon)."]}